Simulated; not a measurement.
{"formula": "CuMg14VO16", "space_group": "Pmmm", "property": "magnetic ground state among collinear orders", "method": {"name": "r²SCAN+U (U = 1 eV on V)", "program": "dft", "known_error": "On oxides and halides with a U in our tests, it told rightly whether a magnet has a net moment or is an antiferromagnet in 158 of 184, missed measured ordered moments by 0.3 μB on average, and gave an order to 10 of 11 that really have none. Its competing phases and elements may have used any of our builds. Put on one zero, their energies agreed within 0.13 meV per atom in nine of ten, but about one magnetic run in fifty ended in another state."}, "notes": ["The moments are spins alone, and a site's is that within a sphere whose radius is about 0.4 of its atom's shortest bond.", "A label such as O1 counts that element's sites, in the structure's order.", "The polarisation is averaged over about 0.1 eV.", "Moments that are too large can reverse the polarisation's sign, as they do in iron.", "r²SCAN binds monovalent Cu in oxides too weakly against divalent Cu and the metal, by about 0.1 eV for each Cu atom in our test against measurement. So it makes Cu₂O unstable against CuO and Cu, though the real one is stable."], "caution": "Some of these results are doubtful; see the notes after them.", "values": {"magnetic_order": "ferromagnetic", "kind_of_order_is_decided_in_this_method": false, "net_moment_μB_per_formula_unit": 2.88, "magnetisation_T": 0.11, "site_moments_μB": {"Cu": 0.32, "V": 1.82, "O1": 0.06}, "spin_polarisation_at_fermi_level_percent": 28, "list_of_orders": [{"order": "spins opposed in none of the V–V pairs at 4.18 Å, all at 8.44 Å and none at 8.50 Å", "energy_meV_per_magnetic_atom": -4.1}, {"order": "spins opposed in none of the V–V pairs at 4.18 Å, none at 8.44 Å and all at 8.50 Å", "energy_meV_per_magnetic_atom": -2.2}, {"order": "spins opposed in none of the V–V pairs at 4.18 Å, all at 8.44 Å and all at 8.50 Å", "energy_meV_per_magnetic_atom": -0.6}, {"order": "parallel spins", "energy_meV_per_magnetic_atom": 0}, {"order": "spins opposed in all of the V–V pairs at 4.18 Å, all at 8.44 Å and none at 8.50 Å", "energy_meV_per_magnetic_atom": 127}]}, "structure": {"cell": {"a": 4.184, "b": 8.438, "c": 8.496}, "sites": [["Cu", "1a", 0, 0, 0], ["Mg", "1e", 0, 0.5, 0], ["Mg", "1g", 0, 0.5, 0.5], ["Mg", "2o", 0.5, 0.2487, 0], ["Mg", "2p", 0.5, 0.2524, 0.5], ["Mg", "2s", 0.5, 0, 0.244], ["Mg", "2t", 0.5, 0.5, 0.2487], ["Mg", "4u", 0, 0.2496, 0.2469], ["V", "1c", 0, 0, 0.5], ["O", "1b", 0.5, 0, 0], ["O", "1d", 0.5, 0, 0.5], ["O", "1f", 0.5, 0.5, 0], ["O", "1h", 0.5, 0.5, 0.5], ["O", "2m", 0, 0.2573, 0], ["O", "2n", 0, 0.2517, 0.5], ["O", "2q", 0, 0, 0.2626], ["O", "2r", 0, 0.5, 0.2515], ["O", "4v", 0.5, 0.2487, 0.2503]], "relaxed_in": "r²SCAN+U (U = 1 eV on V)", "starting_structure": "a calculated one from the Materials Project"}, "ground_state": {"method": "r²SCAN+U", "program": "dft", "energy_above_hull_meV_per_atom": 58}, "notes_on_the_results": {"notes": ["By their coarse meshes of k-points, the list's energies can be several meV off.", "The magnetic order is undecided, since the lowest states are too close to rank with confidence. One of them has opposed spins and no net moment, and the values are for another. The pairs that O bridges at over 140° are Cu–O–Cu at 4.18 Å (180°); V–O–V at 4.18 Å (180°); and Cu–O–V at 4.25 Å (180°).", "This is the lowest state found from 14 collinear starts. The list's distances and energies, per V, are from rougher runs with fewer k-points, on the structure relaxed from parallel spins. With the full k-points, and relaxed only where that promised a gain, the best other state (spins opposed in none of the pairs at 4.18 Å, all at 8.44 Å and all at 8.50 Å) lies 0.4 meV per V higher. The list leaves out further states, from +1.1 up.", "The electrons with a U may settle in several states, and this is the lowest that a search found in this cell.", "The ground state's Fermi level lies about 0.5 eV below a gap of about 1.6 eV, with 1 hole between them for every 32 atoms. A functional without exact exchange, or a high symmetry, can spread out a carrier that the real crystal traps. It isn't a half-metal: the majority spin has a gap of 0.32 eV, but the Fermi level lies 0.26 eV above it.", "The crystal comes out as a metal with its U, which suits insulators: a U favours moments, and an order of charges or orbitals that would open a gap can be missed."]}}